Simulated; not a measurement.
{"formula": "Sr8RhPdAu2", "space_group": "P2/m", "property": "plasma frequency and Fermi velocity", "method": {"name": "r²SCAN", "program": "The DFT code and BoltzTraP2 26.3.1", "known_error": "In our tests on 28 metals, its plasma frequencies missed the measured ones by 13% in the median and were mostly too high, most of all in the magnets Fe and FeSn, at 1.7 and 2.6 times the measured."}, "notes": ["BoltzTraP2 interpolated the bands from 6826 irreducible k-points. The sums over the Fermi surface are at 300 K, without spin–orbit coupling. The plasma frequency is Drude's, unscreened. All electrons are taken to have one mean free path λ, which isn't calculated. Correlations that make electrons heavier are left out."], "values": {"plasma_frequency_eV": 2.16, "rms_fermi_velocity_1e5_m_per_s": 3.31, "resistivity_times_mean_free_path_1e-16_ohm_m2": 38.7, "lowest_plasma_frequency_eV": 1.89, "highest_plasma_frequency_eV": 2.53, "resistivity_times_mean_free_path_along_best_axis_1e-16_ohm_m2": 28.1, "resistivity_times_mean_free_path_along_worst_axis_1e-16_ohm_m2": 54.6}, "structure": {"cell": {"a": 7.203, "b": 9.003, "c": 7.295, "beta": 90.19}, "sites": [["Sr", "2m", 0.254, 0, 0.6827], ["Sr", "2n", 0.2624, 0.5, 0.6766], ["Sr", "4o", 0.2227, 0.2428, 0.1659], ["Rh", "1a", 0, 0, 0], ["Pd", "1b", 0, 0.5, 0], ["Au", "2l", 0.5, 0.2476, 0.5]], "relaxed_in": "r²SCAN", "starting_structure": "a calculated one from the Alexandria database"}, "ground_state": {"method": "r²SCAN", "program": "dft", "energy_above_hull_meV_per_atom": 16, "magnetic_order": "none"}, "notes_on_the_results": {"notes": ["The plasma frequency is 2.53 eV at 3° from [10−1], 2.00 at 4° from [101] and 1.89 along b, with a root mean square of 2.16. On their own k-mesh, these sums have 0.64 states per eV and atom at the Fermi level.", "The resistivity times λ is 28.1 × 10⁻¹⁶ Ω m² at 10° from [10−1], 42.6 at 11° from [101] and 54.6 along b, with a harmonic mean of 38.7."]}, "run_times": {"this_property": ["r²SCAN single point with band energies, 17 runs (12 atoms, 96 k-points): from 16 s (bands at 52 k-points) to 83 s (bands at 1,138 k-points) on 16 vCPUs (AMD EPYC), summing to 15 min.", "BoltzTraP2, band interpolation and Boltzmann transport, 5 runs (12 atoms): from 2 s (8 bands, 138 irreducible k-points) to 32 s (8 bands, 2,446 irreducible k-points) on 4 vCPUs (AMD EPYC), summing to 43 s.", "BoltzTraP2, band interpolation and Boltzmann transport (12 atoms, 8 bands, 6,826 irreducible k-points): 2.5 min on 32 vCPUs (AMD EPYC).", "Together these used 5.4 vCPU-hours."]}}